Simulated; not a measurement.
{"formula": "SrPaCl6", "space_group": "R-3", "property": "effective masses", "method": {"name": "r²SCAN+rVV10 without spin–orbit coupling or phonons, as the bare bands' conductivity masses, averaged over each edge's carriers at 300 K", "program": "The DFT code and BoltzTraP2 26.3.1"}, "notes": ["A carrier's mass is the harmonic mean over directions.", "The distance to the next band is the least at one k-point, among the states within 0.1 eV of the edge.", "A density-of-states mass is that of one band with both spins which would hold as many carriers.", "The moments are held in their order, which a real crystal may have lost at 300 K. Another order, even of nearly the same energy, can halve or double a heavy mass.", "Values are capped at 50 mₑ. A heavier mass is only rough, and the interpolation's noise can make it far too light.", "In reality an actinide's 5f bands are much changed by spin–orbit coupling and by correlation, which are left out, so the figures for any edge that is made of them are only a rough guide.", "Coordinates of k are in the reciprocal axes of the conventional cell.", "The remaining notes are on the crystal's structure and ground state.", "Few compounds of Pa have been made, so a missing competing phase is likelier than usual.", "A partly filled 5f shell has several states in r²SCAN, and a calculation can end in one that is up to 0.1 eV per atom above the lowest, with another gap and another ranking of the magnetic orders.", "r²SCAN puts the filled 5f levels of protactinium too high and the empty ones too low, so the real gap may be much wider than r²SCAN's, as it was by 1.5 to 2 eV in our tests of three dioxides.", "With spin–orbit coupling a gap in r²SCAN+rVV10 is usually too narrow, so it needn't be nearer the real one than the gap without.", "r²SCAN+rVV10 can choose the wrong magnetic order, or give one to a crystal that really has none."], "caution": "Some of these results are doubtful; see the notes after them.", "values": {"electron_mass_mₑ": 10, "electron_masses_by_direction_mₑ": {"in the ab plane": 11, "along c": 10}, "electron_density_of_states_mass_mₑ": 8.4, "effective_density_of_conduction_states_at_300_K_per_cm3": 6.1e+20, "conduction_bottom_at": "zone-boundary point k = (0.5, 0, 0.5)", "distance_to_the_next_conduction_band_of_its_spin_eV": 0.0, "distance_to_the_conduction_bottom_of_the_other_spin_eV": 0.4, "hole_mass_mₑ": "over 50", "hole_masses_by_direction_mₑ": {"in the ab plane": "over 50", "along c": "over 50"}, "hole_density_of_states_mass_mₑ": 26, "effective_density_of_valence_states_at_300_K_per_cm3": 3.4e+21, "valence_top_at": "Γ", "distance_to_the_next_valence_band_of_its_spin_eV": "over 3", "distance_to_the_valence_top_of_the_other_spin_eV": "over 3"}, "structure": {"cell": {"a": 6.671, "c": 19.072}, "sites": [["Sr", "3a", 0, 0, 0], ["Pa", "3b", 0, 0, 0.5], ["Cl", "18f", -0.0242, 0.3119, 0.5802]], "relaxed_in": "r²SCAN+rVV10", "starting_structure": "a calculated one from the Alexandria database"}, "ground_state": {"method": "r²SCAN+rVV10", "program": "dft", "energy_above_hull_meV_per_atom": 40, "magnetic_order": "ferromagnetic", "kind_of_order_is_decided_in_this_method": false}, "notes_on_the_results": {"notes": ["The valence band comes within 0.02 eV of its top at the zone-boundary point k = (0.5, 0, 0.5) too.", "Holes, whose edge lies at Γ: 2400 mₑ in the ab plane and over 100000 along c, with a harmonic mean of 3500. Their band comes within 0.02 eV of that edge at the zone-boundary point k = (0.5, 0, 0.5), where the gap counts as direct. Their density-of-states mass, that of one band with both spins which would hold as many carriers as all their valleys do, is 26.2 mₑ. At the edge's own wavevector, the next band of its spin lies 3.21 eV lower. Among the states within 0.1 eV of the edge, that vertical distance falls to about 3.07 eV. The other spin's edge lies about 3.09 eV lower.", "The gap of these bands, 1.28 eV, is well under HSE06's, 3.38, so their edges may be other states than the real ones, or have other shapes.", "The remaining notes are on the crystal's structure and ground state.", "The ground state's moments on protactinium are the spins alone, without the orbital moments that spin–orbit coupling brings. The real moments on protactinium, and their order, may be quite different, or they may vanish.", "The magnetic order is undecided, since the lowest states are too close to rank with confidence."], "on_the_method": {"known_error": "We have no test on magnets or on bands as narrow as its electrons' and holes', whose masses depend strongly on the functional, and whose real carriers often hop as small polarons."}}, "run_times": {"this_property": ["r²SCAN+rVV10 single point with band energies, 4 runs (8 atoms, 196 k-points, spin-polarised): from 17 s (bands at 40 k-points) to 31 s (bands at 320 k-points) on 16 vCPUs (Intel Xeon), summing to 93 s.", "BoltzTraP2, band interpolation and Boltzmann transport (8 atoms, 10 bands, 163 irreducible k-points): 6 s on 4 vCPUs (Intel Xeon).", "Together these used 25 vCPU-minutes."]}}